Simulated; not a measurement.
{"formula": "Ba(O2)F3", "space_group": "P-1", "property": "relaxed structure and formation energy", "method": {"name": "r²SCAN+rVV10", "program": "dft", "known_error": "On layered crystals in our tests, it missed measured formation enthalpies by 0.08 eV per atom and volumes by 1.9% on average; but in 131 F-rich crystals, r²SCAN+rVV10, mostly without a U, made every volume smaller than the measured one, by 6% on average. Its competing phases and elements may have used any of our builds. Put on one zero, their energies agreed within 0.13 meV per atom in nine of ten, but about one magnetic run in fifty ended in another state."}, "notes": ["The hull is built from a list of measured and predicted phases of these elements, in the same method. Most of those were relaxed by a learned potential and then loosely by DFT, which in a few left the potential's cell as it was.", "A label such as O1 counts that element's sites, in the structure's order.", "The formation energy is relative to bcc Ba, O₂ molecules and F₂ molecules.", "Our list of phases has no other structure of this formula, so none was compared.", "Its gap is called direct or indirect in the zone of the magnetic cell, which is twice as large as the crystal's primitive cell and folds its bands.", "Where the moments lie on non-metals, the gap in r²SCAN+rVV10 can be far narrower than a hybrid functional's.", "r²SCAN+rVV10 can choose the wrong magnetic order, or give one to a crystal that really has none."], "values": {"formation_energy_eV_per_atom": -2.103, "energy_above_hull_meV_per_atom": 60, "cohesive_energy_eV_per_atom": 3.87, "band_gap_eV": 1.36, "gap_is_direct": false, "least_direct_gap_eV": 1.37, "density_g_per_cm3": 3.76, "volume_Å3_per_atom": 16.65, "magnetic_order": "antiferromagnetic", "kind_of_order_is_decided_in_this_method": true, "net_moment_μB_per_formula_unit": 0.0, "dimensions_of_bonding": 2, "is_polar": false, "nearest_neighbours_Å": {"O–O": 1.16, "O–F": 1.85, "Ba–F": 2.57}, "neighbours": {"Ba": "8 F at 2.57 to 2.83 Å and 2 O at 3.38 and 3.46 Å [1 more O at 3.81 Å]", "O1": "1 O at 1.16 Å and 1 Ba at 3.46 Å", "O2": "1 O at 1.16 Å and 1 F at 1.85 Å (O–O–F 109°)", "F1": "3 Ba (1 at 2.57, 1 at 2.59 and 1 at 2.60 Å)", "F2": "1 O at 2.27 Å and 3 Ba (1 at 2.65 and 2 at 2.67 Å)", "F3": "1 O at 1.85 Å and 2 Ba at 2.82 and 2.83 Å"}, "lowest_mixture_of_other_formulas": [{"formula": "BaF2", "space_group": "Fm-3m", "share_of_atoms": 0.5, "formation_energy_eV_per_atom": -4.222, "structure_is_from": "the Materials Project"}, {"formula": "OF", "space_group": "C2", "share_of_atoms": 0.333, "formation_energy_eV_per_atom": -0.121, "structure_is_from": "Alexandria"}, {"formula": "O2", "space_group": "C2/m", "share_of_atoms": 0.167, "formation_energy_eV_per_atom": -0.068, "structure_is_from": "the Materials Project"}], "energy_above_that_mixture_meV_per_atom": 60}, "structure": {"cell": {"a": 4.084, "b": 6.411, "c": 7.7, "alpha": 89.3, "beta": 97.71, "gamma": 90.39}, "sites": [["Ba", "2i", 0.2233, 0.2492, 0.3898], ["O", "2i", 0.1256, 0.2523, 0.9365], ["O", "2i", 0.287, 0.302, 0.8294], ["F", "2i", 0.2298, 0.6477, 0.4196], ["F", "2i", 0.2982, 0.0037, 0.6754], ["F", "2i", 0.3312, 0.5888, 0.828]], "relaxed_in": "r²SCAN+rVV10", "before_relaxation": {"source": "a calculated one from the Alexandria database", "space_group": "P-1", "cell": {"a": 4.171, "b": 6.426, "c": 8.401, "alpha": 90.3, "beta": 94.56, "gamma": 90.13}, "sites": [["Ba", "2i", 0.2337, 0.2501, 0.3882], ["O", "2i", 0.1744, 0.2414, 0.9384], ["O", "2i", 0.2642, 0.2992, 0.8139], ["F", "2i", 0.239, 0.6484, 0.4378], ["F", "2i", 0.2776, 0.0169, 0.6625], ["F", "2i", 0.2978, 0.5943, 0.8155]]}}, "notes_on_the_results": {"notes": ["DFT reaches this structure both by itself and after a learned potential has taken the relaxation's first steps. No distortion of lower symmetry was looked for, except any that an order of spins or orbitals brings, so the crystal may be unstable against one.", "Through its 2 O and 8 F, Ba shares faces with 2 Ba, and edges with 4 Ba.", "The strongest bonds, judged by their lengths, form layers, and the shortest contact between those is O–F at 2.86 Å."]}, "run_times": {"relaxation_and_ground_state": ["The learned potential PET-MAD, first guess at the structure, which DFT may not use (12 atoms): 18 s on 4 vCPUs (AMD EPYC).", "r²SCAN+rVV10 single point, 23 runs (spin-polarised): from 5 s (24 atoms, 16 k-points, light settings) to 13 s (24 atoms, 48 k-points, light settings) on 16 vCPUs, summing to 3.2 min.", "r²SCAN+rVV10 single point, 6 runs (12 atoms, light settings): from 7 s (36 k-points) to 16 s (36 k-points, spin-polarised) on 4 vCPUs (AMD EPYC), summing to 74 s.", "r²SCAN+rVV10 relaxation, 7 runs (spin-polarised): from 7 s (12 atoms, 36 k-points, 2 steps) to 37 s (24 atoms, 24 k-points, 15 steps) on 16 vCPUs (AMD EPYC), summing to 2.5 min.", "r²SCAN+rVV10 single point (12 atoms, 84 k-points, spin-polarised, light settings): 17 s on 16 vCPUs (AMD EPYC).", "r²SCAN+rVV10 single point with band energies, 2 runs (24 atoms, 96 k-points, spin-polarised): 37 s (bands at 63 k-points) and 48 s (bands at 106 k-points) on 16 vCPUs (AMD EPYC).", "Together these used 2.1 vCPU-hours."]}}